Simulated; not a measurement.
{"formula": "RbZnP3O9", "space_group": "R32", "property": "point defect", "of": {"defect": "O vacancy", "site": ["O", "18f", 0.0921, 0.9033, 0.3342]}, "method": {"name": "r²SCAN supercell at one k-point, searched from several starting structures in PBEsol, corrected for its size, and set against HSE06's band edges", "program": "VASP 6.6.1, with our DFT code for the band edges and the permittivity, and pydefect 0.10.1 for the correction", "known_error": "Seven anion vacancies' levels were 0.6 eV from measured ones on average; formation energies were 0.5 eV off for Schottky and Frenkel pairs, nearly all in halides, and a like calculation of neutral oxygen vacancies was 0.8 eV off."}, "notes": ["The remaining notes are on the crystal's structure and ground state.", "The gap in r²SCAN is typically 20 to 30% too narrow, by our tests."], "caution": "Some of these results are doubtful; see the notes after them.", "structure": {"cell": {"a": 10.273, "c": 7.351}, "sites": [["Rb", "3a", 0, 0, 0], ["Zn", "3b", 0, 0, 0.5], ["P", "9d", 0.4298, 0, 0], ["O", "9e", 0.3422, 0, 0.5], ["O", "18f", 0.0921, 0.9033, 0.3342]], "relaxed_in": "r²SCAN", "starting_structure": "a calculated one from the Materials Cloud three-dimensional crystals database, as copied in the data set Massive Atomic Diversity"}, "values": {"stable_charges": null, "transition_levels": null, "formation_energy_with_fermi_level_at_valence_band_top_eV": null, "formation_energy_with_fermi_level_in_mid_gap_eV": null}, "ground_state": {"method": "r²SCAN", "program": "our DFT code", "energy_above_hull_meV_per_atom": 8, "magnetic_order": "none"}, "notes_on_the_results": {"notes": ["By its imaginary polar vibration the perfect crystal would distort at 0 K, and these numbers are for the undistorted form.", "Charges from +2 to 0 were calculated, in a supercell of 56 atoms whose images lie 10.3 Å apart. There, at one mean-value k-point, away from Γ, VASP relaxed six defect structures with PBEsol, and then, with r²SCAN, the best at each charge that the defect held. A relaxation stops, often at its first step in the second functional, once it is predicted to gain under 4 meV more in the first or 8 meV in the second, and that gain is counted. One that runs out of steps may have up to 50 meV left. The size correction (after Kumagai and Oba) uses a static permittivity taken as 5.8 to 7.0 by axis. In our DFT code's perturbation theory with r²SCAN a polar vibration is imaginary, at 81i cm⁻¹, so the crystal has no static permittivity of its own, and that vibration is taken as real and very soft. Of two sites it is on the one that is lowest at a charge of +2, by 0.84 eV in PBEsol. Its other charges were started only there, and on another site its levels may differ.", "The band edges are HSE06's, by our DFT code, 6.9 eV apart. Aligned by the mean electrostatic potential, HSE06's valence-band top lies 1.00 eV below r²SCAN's, and its conduction-band bottom 0.30 eV above r²SCAN's, whose gap is 5.62 eV with the supercell's settings. Unless it is said below, a deep level stays put while those edges move, so its depth changes by that edge's shift.", "The defect's levels aren't settled, since the perfect crystal itself gains by the distortion that the defect sets off.", "What follows is what came out all the same, and none of it is settled. Started from the distortion around one of the defect's states, the perfect supercell falls by 0.30 eV in PBEsol, and each state's energy may hold a gain of that kind. As the Fermi level rises through the gap, the defect's charge goes from +2 to +1, then 0. (+2/+1) lies 1.21 eV above the valence-band top and 5.71 eV below the conduction-band bottom. (+1/0) lies 2.31 eV above the valence-band top and 4.60 eV below the conduction-band bottom.", "At a charge of +2, its nearest P (at first 1.49 Å away) moves about 0.8 Å outwards. At a charge of +1, with one unpaired electron and 66% of the atoms' spin on one P and one O, its nearest P (at first 1.49 Å away) moves about 0.1 Å outwards. At a charge of 0, its nearest P (at first 1.49 Å away) moves about 0.2 Å inwards.", "Formation energy, not settled: 0.97 eV with the Fermi level in mid-gap (−2.55 eV at the valence-band top and 0.97 eV at the conduction-band bottom), under the conditions of growth that favour the defect most, with a chemical potential, counted from the element at 0 K, of −3.16 eV for O, in equilibrium with elemental P, solid Rb₂ZnP₄O₁₂ (structure by analogy) and solid RbZn₂P₃O₁₀ (structure by analogy). Under the conditions that favour it least, it costs 2.06 eV more. Where the energy is below zero, the defect would form until it had moved the Fermi level.", "At a charge of +1 the defect can capture an electron from the conduction-band bottom, which frees 4.60 eV. Its luminescence isn't settled, since its levels aren't, so these numbers are only for information. The atoms then move, by 7.4 amu^½ Å in mass-weighted distance, and give 1.86 eV to phonons, so the emission peaks at 2.74 eV. Of that relaxation, 0.55 eV is the correction for the cell's size, mostly for the ions' polarisation beyond it. The motion and its forces are only those within the cell. By the forces that set off that motion, the phonons' mean energy is 88 meV, and so the Huang–Rhys factor is 21. That makes the band 0.95 eV wide at half its height in the cold, and 0.99 eV at 300 K. The two states' parabolas cross 1.0 eV up, which is the classical barrier to capture without light. Any error in HSE06's gap passes into these energies.", "No run was made at a negative charge, since the search stops where PBEsol shows no level of the defect's own for more electrons, so such a state isn't ruled out.", "The remaining notes are on the crystal's structure and ground state.", "The crystal lies 8 meV per atom above another structure of this formula, one from OQMD in space group R3."]}, "run_times": {"this_property": ["Our DFT code, r²SCAN single point (14 atoms, 54 k-points): 14 s on 4 vCPUs (Intel Xeon).", "Our DFT code, HSE06 single point with band energies (14 atoms, 3×3×3 k-mesh, bands at 1 k-point): 29 s on 16 vCPUs (Intel Xeon).", "Our DFT code, r²SCAN single point with band energies (14 atoms, 100 k-points, bands at 4 k-points): 14 s on 4 vCPUs (Intel Xeon).", "Our DFT code, r²SCAN DFPT Γ-point phonons, permittivity and Born charges with their ground state (14 atoms, 54 k-points, further k-points of its own for the field's response): 28 s on 16 vCPUs (AMD EPYC).", "pydefect, finite-size charge corrections, 8 runs: 1 to 2 s each on 4 vCPUs, summing to 15 s.", "Its runs, timed or not, include those on the perfect crystal, and any on an element, but not those behind its hull of competing phases."]}}